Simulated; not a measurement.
{"formula": "CaAlTaO5", "space_group": "C2/c", "property": "Bader charges", "method": {"name": "r²SCAN, with Bader's analysis of the density", "program": "our DFT code", "known_error": "In our tests on over 100 crystals, our DFT code's and VASP's mean charges of an element differed by 0.01 e in the median, and by about 0.3 e at most, in perchlorates, where our DFT code's match a calculation with all the electrons."}, "notes": ["Sites are numbered by element in the order of the structure's list, and are given only where an element's atoms differ by 0.05 e or more.", "A Bader charge is not an oxidation state: in a salt it's usually smaller, and in an alloy it also counts how the atoms share the space.", "Our own script averages the atoms' charges, and gives any maximum of the density on a bond between two like atoms of a non-metal or metalloid to those atoms.", "The values leave out spin–orbit coupling.", "The remaining notes are on the crystal's structure and ground state.", "In a wide-gap oxide of Ti, V, Nb, Ta, Mo or W, the gap in r²SCAN is typically 0 to 15% below the measured edge of absorption, by our tests."], "structure": {"cell": {"a": 6.718, "b": 8.938, "c": 7.368, "beta": 114.4}, "sites": [["Ca", "4e", 0, 0.3325, 0.25], ["Al", "4e", 0, 0.6835, 0.25], ["Ta", "4a", 0, 0, 0], ["O", "4e", 0, 0.0744, 0.25], ["O", "8f", 0.1038, 0.2038, 0.6128], ["O", "8f", 0.1913, 0.4418, 0.9127]], "relaxed_in": "r²SCAN", "starting_structure": "a calculated one from the Materials Project"}, "values": {"mean_charges_e": {"Ca": 1.65, "Al": 2.56, "Ta": 3.08, "O": -1.46}, "charges_of_unlike_sites_e": {"O1": -1.3, "O2": -1.51, "O3": -1.49}, "mean_basin_volumes_Å3": {"Ca": 12.5, "Al": 3.5, "Ta": 8.8, "O": 15.2}}, "ground_state": {"method": "r²SCAN", "program": "our DFT code", "energy_above_hull_meV_per_atom": 6, "magnetic_order": "none"}, "run_times": {"this_property": ["Our DFT code, r²SCAN single point with Bader charges (16 atoms, 245 k-points): 6 s on 16 vCPUs (AMD EPYC)."]}}